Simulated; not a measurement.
{"formula": "Pb5O4(SO4)", "space_group": "P2_1/c", "property": "point defect", "of": {"defect": "Sr on Pb's site", "site": ["Pb", "4e", 0.1363, 0.5856, 0.3804]}, "method": {"name": "HSE06 supercell at one k-point, with the atoms held where r²SCAN left them after a search in PBEsol, and corrected for its size", "program": "VASP 6.6.1, with our DFT code for the band gap and the permittivities, and pydefect 0.10.1 for the correction"}, "notes": ["An electron that might trap itself beside it wasn't sought.", "The remaining notes are on the crystal's structure and ground state.", "The gap in r²SCAN is typically 20 to 30% too narrow, by our tests.", "With spin–orbit coupling a gap in r²SCAN is usually too narrow, so it needn't be nearer the real one than the gap without."], "caution": "Some of these results are doubtful; see the notes after them.", "values": {"stable_charges": null, "transition_levels": null}, "structure": {"cell": {"a": 7.324, "b": 11.988, "c": 11.62, "beta": 91.23}, "sites": [["Pb", "4e", 0.1039, 0.2382, 0.3824], ["Pb", "4e", 0.1226, 0.5901, 0.8925], ["Pb", "4e", 0.1363, 0.5856, 0.3804], ["Pb", "4e", 0.3764, 0.7484, 0.6184], ["Pb", "4e", 0.3772, 0.0618, 0.6156], ["S", "4e", 0.3579, 0.0988, 0.1527], ["O", "4e", 0.1331, 0.7325, 0.4929], ["O", "4e", 0.1319, 0.0841, 0.4902], ["O", "4e", 0.1422, 0.668, 0.2107], ["O", "4e", 0.2025, 0.1757, 0.1259], ["O", "4e", 0.3244, -0.0104, 0.0993], ["O", "4e", 0.3741, 0.0863, 0.2808], ["O", "4e", 0.3904, 0.5946, 0.005], ["O", "4e", 0.4709, 0.6514, 0.3887]], "relaxed_in": "r²SCAN", "starting_structure": "a measured one from the Crystallography Open Database"}, "ground_state": {"method": "r²SCAN", "program": "our DFT code", "energy_above_hull_meV_per_atom": 0, "magnetic_order": "none"}, "notes_on_the_results": {"notes": ["Charges from +2 to −2 were calculated, in a supercell of 112 atoms whose images lie 13.6 Å apart. There, at one mean-value k-point, away from Γ, VASP relaxed 19 defect structures with PBEsol, and then, with r²SCAN, the best at each charge that the defect held. A relaxation stops, often at its first step in the second functional, once it is predicted to gain under 4 meV more in the first or 8 meV in the second, and that gain is counted. One that runs out of steps may have up to 50 meV left. The size correction (after Kumagai and Oba) uses a static permittivity of 14 to 22 by axis. Of three sites it is on the one that is lowest at a charge of 0, by 0.11 and 0.14 eV in PBEsol. Its other charges were started only there, and on another site its levels may differ. Of the five sites that Pb has, only three were calculated.", "VASP then ran HSE06 on two of the defect's structures and on the perfect cell, with the atoms held. Those are the states that were stable in r²SCAN or might become so, and the hybrid hasn't tested any other charge. The valence-band top is the perfect cell's highest level, moved by r²SCAN's step from its k-point to the true top, and the gap of 3.4 eV is HSE06's by our DFT code. These values leave out spin–orbit coupling, which narrows the ground state's gap by 0.13 eV.", "Its levels in HSE06 aren't settled, since the study in r²SCAN, with self-interaction taken out, traps a hole on it, and the hybrid binds it less than that study does, and by under 0.6 eV if at all, on a structure from that study.", "Counting from the valence-band top, the study from r²SCAN's energies, in the same gap, has (+1/0) at 0.39 eV. That study's energy at a charge of +1 isn't plain r²SCAN's, whose self-interaction tends to spread a carrier. The trapped hole's energy is taken from its orbital, as calculated in the same structure without that carrier. Not all of that study's levels are settled.", "These further numbers aren't settled. By HSE06's own states, at +1 and 0, (+1/0) lies 0.11 eV above the valence-band top.", "The remaining notes are on the crystal's structure and ground state.", "The ground state's band edges weren't searched for again with spin–orbit coupling, so its gap with that may be too wide."], "on_the_method": {"known_error": "This sort of defect wasn't checked systematically, but donors' levels deeper than 0.1 eV were 0.3 eV from measured ones on average, and anion vacancies' 0.5 eV."}}, "run_times": {"this_property": ["Our DFT code, r²SCAN single point, 2 runs (56 atoms): 18 s (8 k-points) and 55 s (40 k-points) on 16 vCPUs (Intel Xeon).", "Our DFT code, HSE06 single point with band energies (56 atoms, 6 k-points, bands at 1 k-point): 5.1 min on 32 vCPUs (Intel Xeon).", "Our DFT code, r²SCAN single point with band energies (56 atoms, 24 k-points, bands at 4 k-points): 36 s on 16 vCPUs (Intel Xeon).", "Our DFT code, r²SCAN DFPT Γ-point phonons, permittivity and Born charges with their ground state (56 atoms, 16 k-points, further k-points of its own for the field's response): 11 min on 16 vCPUs (Intel Xeon).", "pydefect, finite-size charge corrections, 21 runs: 2 to 6 s each on 4 vCPUs, summing to 61 s.", "Its runs, timed or not, include those on the perfect crystal, and the semilocal search for the defect's structures."]}}